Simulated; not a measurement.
{"formula": "Pb2NbO2(SeO3)2Cl", "space_group": "P2_1", "property": "relaxed structure and ground state", "method": {"name": "r²SCAN", "program": "dft", "spin_orbit_shift_from": {"band gap": "r²SCAN+SOC", "formation energy": "r²SCAN+SOC"}, "in_general": "The crystal is relaxed with density functional theory in a plane-wave PAW code, using r²SCAN, a meta-GGA functional, with spin. DFT starts from a learned potential's guess (PET-MAD or PET-OMat) where that lies near the starting structure, and from the starting structure too where the guess goes far. A few collinear magnetic orders are tried wherever a moment survives, and the relaxation keeps the starting symmetry unless such an order lowers it. All this is at 0 K, for perfectly ordered crystals, without zero-point energy, spin–orbit coupling, a Hubbard U or long-range dispersion forces."}, "values": {"volume_Å3_per_atom": 16.77, "density_g_per_cm3": 5.86, "formation_energy_eV_per_atom": -1.573, "cohesive_energy_eV_per_atom": 4.51, "band_gap_eV": 2.77, "least_direct_gap_eV": 2.87, "formation_energy_with_spin_orbit_eV_per_atom": -1.522, "band_gap_with_spin_orbit_eV": 2.76, "magnetic_order": "none"}, "structure": {"cell": {"a": 8.656, "b": 5.429, "c": 10.803, "beta": 112.31}, "sites": [["Pb", "2a", 0.1837, 0, 0.202], ["Pb", "2a", 0.3122, 0.4523, 0.5213], ["Nb", "2a", 0.342, 0.4465, 0.9302], ["Se", "2a", 0.1142, 0.9479, 0.7932], ["Se", "2a", 0.483, 0.4443, 0.2715], ["Cl", "2a", 0.1421, 0.9306, 0.4523], ["O", "2a", 0.0918, 0.3998, 0.2654], ["O", "2a", 0.1262, 0.2184, 0.8807], ["O", "2a", 0.1759, 0.7344, 0.923], ["O", "2a", 0.3185, 0.3815, 0.1267], ["O", "2a", 0.3289, 0.505, 0.7648], ["O", "2a", 0.421, 0.6967, 0.3339], ["O", "2a", 0.4383, 0.2198, 0.3672], ["O", "2a", 0.4695, 0.1415, 0.9637]], "relaxed_in": "r²SCAN", "starting_structure": "a measured one from the Crystallography Open Database", "before_relaxation": {"space_group": "P2_1", "cell": {"a": 8.511, "b": 5.415, "c": 10.73, "beta": 111.75}, "sites": [["Pb", "2a", 0.1832, 0, 0.1984], ["Pb", "2a", 0.3039, 0.458, 0.5168], ["Nb", "2a", 0.341, 0.4547, 0.9334], ["Se", "2a", 0.1165, 0.9561, 0.7982], ["Se", "2a", 0.4852, 0.449, 0.2735], ["Cl", "2a", 0.1339, 0.9346, 0.4528], ["O", "2a", 0.0914, 0.4043, 0.267], ["O", "2a", 0.1236, 0.2253, 0.8846], ["O", "2a", 0.174, 0.7423, 0.9293], ["O", "2a", 0.3194, 0.3875, 0.1291], ["O", "2a", 0.3281, 0.5164, 0.7678], ["O", "2a", 0.4209, 0.701, 0.3358], ["O", "2a", 0.44, 0.2256, 0.3682], ["O", "2a", 0.4679, 0.1475, 0.9633]]}}, "measured": ["Measured at an unlisted temperature: a = 8.511 Å, b = 5.415 Å, c = 10.730 Å and β = 111.75° (Cao et al., Chemical Communications, 2013; COD 7109946). The relaxed volume is 2.3% larger. In the measured cell, the relaxed fractional coordinates put every atom within 0.08 Å of its measured place."], "notes_on_the_results": {"notes": ["Relaxed Pb₂NbO₂(SeO₃)₂Cl: space group P2_1, 28 atoms in the primitive cell, 16.77 Å³ per atom, 5.86 g/cm³", "Neighbours: Pb1 has 5 O at 2.50 to 2.92 Å and 1 Cl at 2.89 Å [1 more O at 3.15 Å]. Pb2 has 6 O at 2.50 to 2.86 Å and 2 Cl at 2.94 and 3.15 Å. Nb has 6 O at 1.78 to 2.24 Å [NbO₆ octahedron, uneven bonds, angles 76 to 103°]. Se1 and Se2 have 3 O at 1.67 to 1.74 Å [SeO₃ trigonal pyramid]. Cl has 3 Pb (1 at 2.89, 1 at 2.94 and 1 at 3.15 Å). O1 has 1 Se at 1.67 Å and 2 Pb at 2.50 and 2.71 Å. O2 and O4 have 1 Se at 1.70 to 1.73 Å, 1 Nb at 2.13 to 2.24 Å (Se–O–Nb 120°) and 1 Pb at 2.65 to 2.92 Å. O3 has 1 Se at 1.74 Å and 1 Nb at 2.11 Å (Se–O–Nb 121°). O5 has 1 Nb at 1.78 Å and 1 Pb at 2.59 Å (Nb–O–Pb 163°). O6 and O7 have 1 Se at 1.70 to 1.73 Å and 3 Pb at 2.50 to 2.86 Å. O8 has 2 Nb at 1.92 and 1.95 Å (151° apart). The shortest Pb–Se distance is 3.41 Å and Nb–Nb 3.74 Å.", "Formation energy: −1.573 eV per atom, from fcc Pb (space group Fm-3m), bcc Nb (space group Im-3m), trigonal Se (space group P3_121), Cl₂ molecules and O₂ molecules.", "Magnetism: no moments survive from a start with parallel spins.", "Band gap (r²SCAN): 2.77 eV, indirect, from a point near k = (0, 0.38, 0.5) to Γ. The least direct gap is 2.87 eV, at the zone-boundary point k = (0, 0, 0.5). Here k is in the reciprocal axes of the conventional cell.", "Band gap in r²SCAN, with spin–orbit coupling: 2.76 eV, against 2.77 eV without it. With it the least direct gap is 2.88 eV.", "In r²SCAN the coupling raises the formation energy by 0.051 eV per atom, to −1.522."]}, "run_times": {"this_calculation": ["The learned potential PET-MAD, first guess at the structure, which DFT may not use (28 atoms): 14 s on 4 vCPUs (AMD EPYC).", "r²SCAN single point (28 atoms, 24 k-points, spin-polarised): 30 s on 16 vCPUs (Intel Xeon).", "r²SCAN single point (28 atoms, 12 k-points): 12 s on 4 vCPUs (AMD EPYC).", "r²SCAN relaxation, 3 runs (28 atoms): from 16 s (24 k-points, 6 steps) to 38 s (96 k-points, 2 steps) on 16 vCPUs, summing to 91 s.", "r²SCAN single point with band energies, 2 runs (28 atoms, 24 k-points): 11 s (bands at 20 k-points) and 42 s (bands at 58 k-points) on 16 vCPUs (AMD EPYC).", "r²SCAN+SOC single point with band energies (28 atoms, 12 k-points, bands at 14 k-points): 44 s on 16 vCPUs (Intel Xeon).", "Together these used 60 vCPU-minutes."]}}